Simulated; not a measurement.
{"material": "amorphous Hf₅₀Si₅₀ oxynitride with 50% N", "nominal_atomic_percent": {"Hf": 19.23, "N": 30.77, "O": 30.77, "Si": 19.23}, "how_its_cells_were_made": "The learned potential PET-MAD-S 1.6 cooled 6 melts of about 104 atoms (starting temperature 4100 to 4500 K) at 91 to 99 K/ps, with its pressure corrected to DFT's, to 45% of their starting temperature, and then to 300 K in a few ps. VASP, in r²SCAN+rVV10 without spin, then relaxed each glass's atoms and volume at 0 K. Springs kept the hot anions from pairing. So fast a quench leaves more disorder than a real glass has, and the composition may really crystallise or unmix.", "cell": "Number 3 of 6. One cell's values scatter about the glass's.", "atoms_in_the_cell": {"Hf": 20, "N": 32, "O": 32, "Si": 20}, "structure": {"method": "A learned potential's quench, last relaxed in r²SCAN+rVV10 by our DFT code.", "cubic_cell_side_angstrom": 10.794, "positions_angstrom": {"Hf": [[0.84, 5.9, 1.56], [8.88, 5.45, 6.99], [8.39, 2.67, 9.63], [5.97, 3.14, 6.38], [0.58, 3.91, 8.85], [8.78, 6.66, 3.01], [4.09, 9.78, 9.42], [9.73, 1.03, 3.69], [5.82, 7.23, 8.7], [7.36, 7.9, 5.53], [6.44, 8.23, 0.73], [4.94, 10.42, 6.29], [8.88, 3.39, 1.91], [7.35, 10.43, 8.57], [0.93, 2.48, 1.13], [0.4, 8.67, 4.29], [0.35, 8.29, 7.74], [3.72, 7.43, 6.22], [8.95, 6.44, 10.24], [9.36, 9.97, 1.12]], "N": [[6.82, 1.3, 10.34], [3.22, 0.94, 3.54], [5.07, 8.53, 5.03], [2.28, 0.05, 9.32], [2.49, 6.58, 0.55], [5.8, 1.27, 2.42], [4.36, 8.79, 7.59], [8.93, 1.0, 8.56], [1.34, 0.41, 1.38], [7.18, 9.8, 6.58], [0.37, 10.28, 7.4], [6.21, 4.39, 4.75], [6.83, 6.2, 10.5], [1.65, 4.24, 2.24], [7.97, 2.41, 3.67], [4.64, 7.86, 10.24], [4.7, 6.09, 7.39], [8.14, 3.77, 6.24], [0.69, 2.03, 7.83], [8.64, 4.76, 3.37], [1.22, 7.54, 5.89], [10.67, 2.7, 3.03], [5.4, 0.37, 8.24], [4.69, 8.09, 2.01], [9.44, 0.93, 5.81], [2.87, 0.57, 6.43], [7.09, 8.77, 9.57], [0.13, 5.21, 7.22], [2.48, 5.02, 8.75], [6.96, 7.51, 3.42], [10.16, 2.98, 10.75], [5.81, 1.38, 5.31]], "O": [[0.6, 5.08, 4.56], [6.53, 2.95, 8.42], [0.06, 7.22, 2.99], [7.29, 10.06, 1.34], [8.92, 6.6, 5.18], [8.69, 7.91, 1.01], [9.57, 5.52, 1.23], [2.02, 3.28, 10.4], [9.58, 7.41, 8.58], [5.89, 5.13, 2.12], [9.28, 9.04, 5.35], [2.66, 5.42, 6.09], [4.18, 2.25, 9.51], [7.35, 3.71, 0.52], [0.44, 5.79, 10.19], [4.71, 4.39, 10.78], [1.83, 2.82, 4.89], [5.0, 10.44, 0.34], [1.84, 7.71, 8.86], [2.04, 9.14, 3.23], [0.01, 9.6, 10.54], [9.09, 1.11, 1.63], [4.42, 6.23, 3.96], [3.57, 2.25, 1.21], [10.03, 9.81, 2.94], [7.29, 6.82, 7.2], [4.22, 3.47, 3.35], [7.73, 10.7, 4.08], [1.0, 0.35, 4.27], [8.92, 4.66, 8.98], [2.68, 9.19, 0.39], [4.12, 3.46, 7.01]], "Si": [[10.16, 0.95, 7.38], [3.52, 4.89, 7.43], [5.24, 7.67, 3.53], [3.58, 7.84, 0.77], [1.06, 5.78, 5.96], [1.51, 10.25, 10.74], [2.32, 1.28, 5.0], [8.4, 10.43, 5.61], [6.73, 1.26, 3.89], [4.25, 2.0, 2.67], [5.65, 1.77, 9.16], [5.15, 4.8, 3.54], [6.23, 0.48, 0.94], [7.85, 3.9, 4.57], [1.98, 6.32, 9.72], [2.01, 10.72, 2.86], [1.03, 3.73, 3.75], [1.72, 0.59, 7.79], [3.62, 3.2, 10.66], [6.17, 4.87, 0.54]]}}, "density": {"method": "The volume that VASP's r²SCAN+rVV10 gave after the learned potential's quench.", "known_error": "It was 4% from the measured density (root mean square) in 45 oxide glasses and dense films.", "g_per_cm3": 6.72}, "thermal_conductivity": {"method": "Calculated by the harmonic theory of Allen and Feldman, in r²SCAN+rVV10 without spin, by our plane-wave PAW DFT code. That relaxed the cell's atoms again at its volume, to 0.003 eV/Å, and found its force constants by perturbation theory, at 500 eV and Γ. They were interpolated to 4×4×4 wavevectors, with the long-ranged forces of the Born charges. A mode's diffusivity sums its couplings to the others by the heat flux, and we gave that sum's delta function a Gaussian's standard deviation of 1.4 meV, which is four spacings of the lower half of the modes. The modes have Bose–Einstein statistics, and the structure is frozen at every temperature. Anharmonicity, the long free paths of sound waves, any electrons' heat and a film's interfaces are left out.", "known_error": "It usually reads low, and it failed its check on films. For about 55 bulk oxide glasses at room temperature, it gave a median 0.8 of the measured value, and 0.65 to 1.1 for eight in ten. About a quarter of those were measured as diffusivities, which we multiplied by our own heat capacities. For 19 oxide and nitride films the median was 0.8 too, but that range was 0.5 to 1.6, and it predicted the changes between one laboratory's films no better than assuming none. In–Zn and In–Ga–Zn oxides read 0.45 to 0.75, and no oxide of Hf or Zr could be checked. Other temperatures are nearly unchecked, and the cold values can be much lower still, as Si₃N₄'s was at 100 K.", "at_300_k_w_per_m_k": 0.714, "along_x_y_and_z_at_300_k_w_per_m_k": [0.667, 0.673, 0.803], "by_temperature_w_per_m_k": {"100 K": 0.319, "150 K": 0.456, "200 K": 0.565, "250 K": 0.65, "300 K": 0.714, "400 K": 0.802, "500 K": 0.855, "600 K": 0.888}}, "dielectric_response": {"method": "Perturbation theory in r²SCAN+rVV10 by our DFT code, on a shifted 2×2×2 mesh, with the ions' part from the harmonic modes at Γ. One soft mode can dominate that part in a cell.", "known_error": "These weren't themselves checked against measurements. In 356 oxide cells both constants were a median 2% above those of a method in VASP, whose static constant erred by about 25% against measured oxides. That one was 1.6 to 1.8 times too high for five of nine films with much La or Zr, and only 0.4 to 0.6 of the four highest measured constants, those of Nb₂O₅, SrTa₂O₆, LaLuO₃ and a bismuth borate.", "electronic_dielectric_constant": 4.58, "static_dielectric_constant": 15.3, "mean_born_charges_e": {"Hf": 4.55, "N": -2.73, "O": -2.28, "Si": 3.47}}, "run_times": ["r²SCAN+rVV10 relaxation, perturbation theory with a field and Allen–Feldman sums in our DFT code (104 atoms): 709 s on 16 vCPUs (AMD EPYC)."]}